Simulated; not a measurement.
{"formula": "LuCo3B2", "space_group": "P6/mmm", "property": "relaxed structure and ground state", "method": {"name": "rVV10", "program": "VASP 6.6.1", "in_general": "The crystal is relaxed with density functional theory in VASP, a plane-wave PAW code, using rVV10, a nonlocal van der Waals functional, with spin. DFT starts from a learned potential's guess (PET-MAD or PET-OMat) where that lies near the starting structure, and from the starting structure too where the guess goes far. A few collinear magnetic orders are tried wherever a moment survives, and the relaxation keeps the starting symmetry unless such an order lowers it. All this is at 0 K, for perfectly ordered crystals, without zero-point energy, spin–orbit coupling or a Hubbard U. VASP gives the energies, forces and stresses, and our own optimiser moves the atoms and the cell, with the stress corrected for the finite cutoff."}, "structure": {"cell": {"a": 4.966, "c": 3.031}, "sites": [["Lu", "1a", 0, 0, 0], ["Co", "3g", 0.5, 0, 0.5], ["B", "2c", "1/3", "2/3", 0]], "relaxed_in": "rVV10", "starting_structure": "a measured one from the Crystallography Open Database", "before_relaxation": {"space_group": "P6/mmm", "cell": {"a": 4.959, "c": 3.035}, "sites": [["Lu", "1a", 0, 0, 0], ["Co", "3g", 0.5, 0, 0.5], ["B", "2c", "1/3", "2/3", 0]]}}, "values": {"volume_Å3_per_atom": 10.79, "density_g_per_cm3": 9.58, "formation_energy_eV_per_atom": -0.484, "band_gap_eV": 0.0, "magnetic_order": "none"}, "measured": ["Measured at an unlisted temperature: a = 4.959 Å and c = 3.035 Å (Dopovidi Akademii Nauk Ukrains'koi RSR, Seriya A: Fiziko-Tekhnichni ta Matematichni Nauki, page 939, 1969; COD 1510620). The relaxed volume is 0.1% larger."], "notes_on_the_results": {"notes": ["Relaxed LuCo₃B₂: space group P6/mmm, 6 atoms in the primitive cell, 10.79 Å³ per atom, 9.58 g/cm³", "Neighbours: Lu has 6 B at 2.87 Å, 12 Co at 2.91 Å and 2 Lu at 3.03 Å. Co has 4 B at 2.09 Å, 4 Co at 2.48 Å and 4 Lu at 2.91 Å. B has 6 Co at 2.09 Å and 3 Lu at 2.87 Å [BCo₆Lu₃ tricapped trigonal prism].", "Formation energy: −0.484 eV per atom, from hcp Lu (space group P6_3/mmc), ferromagnetic hcp Co (space group P6_3/mmc) and α-rhombohedral B (space group R-3m).", "Magnetism: no moments. No lower state came from starting with parallel or opposed spins.", "Band gap (rVV10): none, so it is a metal. The density of states at the Fermi level, averaged over about 0.1 eV, is 0.52 per eV per atom."]}, "run_times": {"this_calculation": ["VASP, rVV10 single point, 14 runs: from 18 s (6 atoms, 539 k-points, light settings) to 5.3 min (12 atoms, 264 k-points, spin-polarised, light settings) on 16 vCPUs, summing to 24 min.", "The learned potential PET-OMat, finite-difference Hessian to precondition DFT's relaxation, 2 runs (6 atoms): 11 to 12 s each on 4 vCPUs (Intel Xeon).", "VASP, rVV10 relaxation, 2 runs (6 atoms): 2.4 min (832 k-points, 3 steps) and 3.3 min (360 k-points, 4 steps) on 16 vCPUs (AMD EPYC).", "VASP, rVV10 single point with band energies (6 atoms, 832 k-points, bands at 168 k-points): 1.8 min on 16 vCPUs (AMD EPYC).", "Together these used 8.5 vCPU-hours."]}}